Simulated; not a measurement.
{"formula": "ZnS", "space_group": "P3m1", "property": "lattice thermal conductivity", "of": {"temperature_K": 600}, "method": {"name": "the phonons' Boltzmann equation with three-phonon, four-phonon and isotope scattering, and wave-like tunnelling between branches, on forces from r²SCAN", "program": "The DFT code, phono3py 4.13 and FourPhonon 1.3, with our own scripts for the force constants", "known_error": "Our test against measurement left out runs that failed such a check."}, "notes": ["Wavevectors q are in the reciprocal axes of the conventional cell.", "The remaining notes are on the crystal's structure and ground state.", "The gap in r²SCAN is typically 20 to 30% too narrow, by our tests."], "caution": "Some of these results are doubtful; see the notes after them.", "values": {"conductivity_W_per_m_K": null}, "structure": {"cell": {"a": 3.811, "c": 49.799}, "sites": [["Zn", "1a", 0, 0, 0], ["Zn", "1a", 0, 0, 0.1251], ["Zn", "1a", 0, 0, 0.2503], ["Zn", "1a", 0, 0, 0.4377], ["Zn", "1a", 0, 0, 0.6252], ["Zn", "1a", 0, 0, 0.8126], ["Zn", "1b", "1/3", "2/3", 0.0626], ["Zn", "1b", "1/3", "2/3", 0.3127], ["Zn", "1b", "1/3", "2/3", 0.5002], ["Zn", "1b", "1/3", "2/3", 0.6876], ["Zn", "1b", "1/3", "2/3", 0.8751], ["Zn", "1c", "2/3", "1/3", 0.1877], ["Zn", "1c", "2/3", "1/3", 0.3752], ["Zn", "1c", "2/3", "1/3", 0.5627], ["Zn", "1c", "2/3", "1/3", 0.7501], ["Zn", "1c", "2/3", "1/3", 0.9375], ["S", "1a", 0, 0, 0.0469], ["S", "1a", 0, 0, 0.172], ["S", "1a", 0, 0, 0.2971], ["S", "1a", 0, 0, 0.4846], ["S", "1a", 0, 0, 0.672], ["S", "1a", 0, 0, 0.8594], ["S", "1b", "1/3", "2/3", 0.1095], ["S", "1b", "1/3", "2/3", 0.3596], ["S", "1b", "1/3", "2/3", 0.547], ["S", "1b", "1/3", "2/3", 0.7345], ["S", "1b", "1/3", "2/3", 0.9219], ["S", "1c", "2/3", "1/3", 0.2346], ["S", "1c", "2/3", "1/3", 0.4221], ["S", "1c", "2/3", "1/3", 0.6095], ["S", "1c", "2/3", "1/3", 0.797], ["S", "1c", "2/3", "1/3", 0.9844]], "relaxed_in": "r²SCAN", "starting_structure": "a calculated one from the Materials Project"}, "ground_state": {"method": "r²SCAN", "program": "dft", "energy_above_hull_meV_per_atom": 0, "magnetic_order": "none"}, "notes_on_the_results": {"notes": ["The conductivity isn't settled, since the mesh of phonons is too coarse for it.", "The solution itself came to 11.5 W/(m K), as a mean over directions. That and the figures below may be far off, and count as no values. The force constants were fitted to the forces in 48 randomly displaced supercells, with Born charges found by perturbation theory with r²SCAN.", "By direction, the solution came to 10.6 W/(m K) in the plane of a and b, and 13.3 along c. These values by direction aren't settled, since the mesh of phonons is too coarse for them.", "The heat capacity is 2.06 MJ/(m³ K). In displacements as large as classical thermal motion's, the cubic forces are 29% of the harmonic ones. The strongest bonds set that figure, which says little of a loosely held atom. Over all the modes, most of which carry little heat, the phonons' widths are on average 4.0% of their frequencies. Four-phonon collisions make 32% of the scattering of those that carry the heat.", "Half of the heat is carried by phonons below 55 cm⁻¹, and nine tenths below 122, in a spectrum that reaches 342 and whose widest gap runs from 208 to 272. Half is carried by free paths of over 96 nm, in modes that hold 1.3% of the heat capacity. Half is carried by phonons that are faster than 2.6 km/s, and half by those that live longer than 42 ps. These medians follow whichever modes still carry the heat, so more scattering can raise them.", "By frequency, in steps of 20 cm⁻¹ from zero, the shares of the heat are 9, 22, 22, 21, 13, 2, 5 and 3%, with 2% above 160. By branch, counted from the lowest at each wavevector, the first 6 carry 8, 6, 10, 8, 5 and 5%, and the other 90 together 57%.", "These are the 8 modes with the largest shares of the heat on this mesh of 147 wavevectors, each with its number of equivalent wavevectors, its frequency, speed and lifetime, and their joint share: branch 26 at q = (0, 1/7, 1/3), ×6, 82 cm⁻¹, 4.9 km/s, 17 ps, 3.5%; branch 8 at q = (0, 0, 1/3), ×2, 27 cm⁻¹, 5.9 km/s, 110 ps, 3.4%; branch 3 at q = (1/7, 0, 0), ×6, 40 cm⁻¹, 2.5 km/s, 58 ps, 3.0%; branch 20 at q = (1/7, 0, 1/3), ×6, 78 cm⁻¹, 4.7 km/s, 16 ps, 3.0%; branch 4 at q = (1/7, 0, 1/3), ×6, 42 cm⁻¹, 2.5 km/s, 53 ps, 2.8%; branch 1 at q = (1/7, 0, 0), ×6, 37 cm⁻¹, 2.5 km/s, 52 ps, 2.7%; branch 3 at q = (0, 0, 1/3), ×2, 12 cm⁻¹, 2.7 km/s, 410 ps, 2.7%; branch 4 at q = (0, 0, 1/3), ×2, 12 cm⁻¹, 2.7 km/s, 410 ps, 2.7%. The modes nearest Γ also stand for the longer waves that the mesh misses, so their shares, and those of the lowest frequencies, depend on the mesh. The four-phonon rates are sampled at random, so the lifetime and share of a mode that is scattered mostly that way can be far off.", "It would be 56% higher without four-phonon scattering, 4% higher with one isotope of each element, and the same by relaxation times, which treat every collision as resisting the flow. Tunnelling between modes gives 7% of it, or 0.84 W/(m K), which is left out of the shares of the heat above. Our own correction for the longest sound waves, which phono3py's mesh samples poorly, has taken 13% off the conductivity. In grains of 100 nm, whose walls scatter every phonon, it is 6.03 W/(m K), or 53% as much. That includes 0.62 W/(m K) of tunnelling, which was calculated again with the walls' scattering added to the modes' widths. Of the heat in those grains, tunnelling aside, half is carried below 76 cm⁻¹ and nine tenths below 138, and the lowest three branches carry 17%. Tunnelling isn't calculated again for the mean values without four-phonon scattering and with one isotope of each element, but is held at 0.84 W/(m K).", "By the fitted force constants, the lowest optical mode at Γ is 18 cm⁻¹, moving the atoms mostly perpendicular to c, with 68% of its kinetic energy on Zn and 32% on S; and the lowest mode of the waves that double the cell, at A, is 9 cm⁻¹, moving the atoms mostly perpendicular to c, with 67% of its kinetic energy on Zn and 33% on S. Under 40 cm⁻¹ the fit can be off by tens of cm⁻¹, and can hide a weak instability. A mode can be low because its atoms are heavy, so these shares needn't show which atom is held most loosely.", "At 600 K its phonons are strongly damped. Heat then also shifts their frequencies, which is left out, and can change the value by a third or more.", "In its harmonic spectrum, by frozen waves, a mode at Γ or on the zone's boundary is too soft, beside the calculation's noise, to be sure of its frequency or that it's real."]}, "run_times": {"this_property": ["Drawing of randomly displaced supercells: 3 s on 4 vCPUs (Intel Xeon).", "r²SCAN single point, 52 runs: from 25 s (96 atoms, 9 k-points) to 2.3 min (160 atoms, 12 k-points) on 16 vCPUs, summing to 45 min.", "r²SCAN DFPT permittivity and Born charges with their ground state (32 atoms, 49 k-points, further k-points of its own for the field's response): 68 s on 16 vCPUs (AMD EPYC).", "phono3py and FourPhonon, phonon Boltzmann transport with three-phonon scattering and randomly sampled four-phonon processes, after a fit of force constants to given forces (32 atoms, 147 three-phonon q-points): 12 min on 16 vCPUs (Intel Xeon).", "Together these used 15 vCPU-hours."]}}